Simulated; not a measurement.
{"formula": "Ni3Cu4Zn", "space_group": "C2/m", "property": "altermagnetism and spin splitting", "method": {"name": "r²SCAN", "program": "dft", "known_error": "Its classing of a given order agreed with a second analysis for all 137 antiferromagnets in our tests, so it is as sure as the calculated order and structure."}, "caution": "The crystal's structure or ground state is in some doubt; see the notes after the results.", "values": {"is_altermagnet": false, "largest_spin_moment_within_a_sphere_μB": 0.39}, "structure": {"cell": {"a": 17.038, "b": 2.536, "c": 4.283, "beta": 104.47}, "sites": [["Ni", "2a", 0, 0, 0], ["Ni", "4i", 0.2499, 0, 0.248], ["Cu", "4i", 0.1273, 0, 0.4676], ["Cu", "4i", 0.3739, 0, 0.029], ["Zn", "2d", 0, 0.5, 0.5]], "relaxed_in": "r²SCAN", "starting_structure": "a calculated one from the Alexandria database"}, "ground_state": {"method": "r²SCAN", "program": "dft", "energy_above_hull_meV_per_atom": 46, "magnetic_order": "antiferromagnetic", "kind_of_order_is_decided_in_this_method": false}, "notes_on_the_results": {"notes": ["In the calculated order, spins are parallel out to 7.61 Å, and opposed in all of the Ni2–Ni2 pairs at 8.25 Å and in none at 8.57 Å. An element's sites are numbered as they come in the structure. The real crystal's pattern can be another.", "It isn't an altermagnet, since a translation takes one spin's atoms to the other's, which makes the two spins' bands the same at every k-point. None of the orders that were searched is one.", "The remaining notes are on the crystal's structure and ground state.", "Another structure of this formula, one from Alexandria in space group C2/m too but with its atoms arranged differently, lies 6 meV per atom below the crystal.", "The magnetic order is undecided, since the lowest states are too close to rank with confidence. DFT often gives a metal weak moments that the real one lacks, so this one's may not be real."]}}